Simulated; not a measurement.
{"formula": "Sr2La2MgRuO8", "space_group": "P4/mmm", "property": "band gap", "method": {"name": "HSE06, without phonons or spin–orbit coupling", "program": "dft", "known_error": "In our tests HSE06 left no gap in two magnets that are measured to have one of about 1 eV or more."}, "notes": ["The calculation keeps the crystal's symmetry, so it could miss a gap that needs orbitals or charges to order, or atoms to pair.", "Spin–orbit coupling, which is left out, can open a gap in a partly filled 4d or 5d shell.", "The remaining notes are on the crystal's structure and ground state.", "Without a U, r²SCAN can turn an insulating oxide or halide with moments into a metal.", "r²SCAN can give a metal moments that are too large, or that the real one lacks, and can choose the wrong order."], "caution": "The crystal's structure or ground state is in some doubt; see the notes after the results.", "values": {"band_gap_eV": 0.0}, "structure": {"cell": {"a": 3.87, "c": 12.663}, "sites": [["Sr", "2g", 0, 0, 0.3553], ["La", "2h", 0.5, 0.5, 0.137], ["Mg", "1a", 0, 0, 0], ["Ru", "1d", 0.5, 0.5, 0.5], ["O", "2e", 0, 0.5, 0.5], ["O", "2f", 0, 0.5, 0], ["O", "2g", 0, 0, 0.1704], ["O", "2h", 0.5, 0.5, 0.3353]], "relaxed_in": "r²SCAN", "starting_structure": "a calculated one from the Alexandria database"}, "ground_state": {"method": "r²SCAN", "program": "dft", "energy_above_hull_meV_per_atom": 57, "band_gap_eV": 0.0, "magnetic_order": "ferrimagnetic", "kind_of_order_is_decided_in_this_method": false}, "notes_on_the_results": {"notes": ["Neither spin has a gap at the Fermi level in HSE06.", "The remaining notes are on the crystal's structure and ground state.", "The magnetic order is undecided, since the lowest states are too close to rank with confidence.", "In its magnetic order, a distortion strains the crystal by up to 0.2% and shifts atoms by up to 0.02 Å, which is averaged out in the structure that is given.", "The ground state leaves out spin–orbit coupling, which is strong on Ru, and can change or remove the moments, and with them the order and any gap."]}, "run_times": {"this_property": ["HSE06 single point with band energies, 2 runs (56 atoms, 12 k-points, bands at 6 k-points, spin-polarised): 2.6 to 7.6 min each on 32 vCPUs (Intel Xeon).", "PBEsol+U single point, 5 runs (56 atoms, 4 k-points, spin-polarised): 2.1 to 2.7 min each on 4 vCPUs (Intel Xeon), summing to 12 min.", "PBEsol+U single point (56 atoms, 4 k-points, spin-polarised): 3.2 min on 16 vCPUs (AMD EPYC).", "PBEsol+U search for the lowest filling of the orbitals (56 atoms, 4 k-points, spin-polarised, light settings): 10 min on 16 vCPUs (Intel Xeon).", "PBEsol+U single point (56 atoms, 4 k-points, spin-polarised): 61 s on 4 vCPUs (Intel Xeon).", "PBEsol+U single point, with its SCF unconverged, 3 runs (56 atoms, 4 k-points, spin-polarised): 6.0 to 18 min each on 4 vCPUs (Intel Xeon), summing to 33 min.", "Together these used 12 vCPU-hours."]}}